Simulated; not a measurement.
{"formula": "RhPd2AuIn4", "space_group": "R-3m", "property": "plasma frequency and Fermi velocity", "method": {"name": "r²SCAN", "program": "The DFT code and BoltzTraP2 26.3.1", "known_error": "In our tests on 28 metals, its plasma frequencies missed the measured ones by 13% in the median and were mostly too high, most of all in the magnets Fe and FeSn, at 1.7 and 2.6 times the measured."}, "notes": ["BoltzTraP2 interpolated the bands from 1030 irreducible k-points. The sums over the Fermi surface are at 300 K, without spin–orbit coupling. The plasma frequency is Drude's, unscreened. All electrons are taken to have one mean free path λ, which isn't calculated. Correlations that make electrons heavier are left out."], "structure": {"cell": {"a": 4.622, "c": 23.036}, "sites": [["Rh", "3a", 0, 0, 0], ["Pd", "6c", 0, 0, 0.2514], ["Au", "3b", 0, 0, 0.5], ["In", "6c", 0, 0, 0.1213], ["In", "6c", 0, 0, 0.3715]], "relaxed_in": "r²SCAN", "starting_structure": "a calculated one from the Alexandria database"}, "values": {"plasma_frequency_eV": 6.45, "rms_fermi_velocity_1e5_m_per_s": 8.04, "resistivity_times_mean_free_path_1e-16_ohm_m2": 10.3, "lowest_plasma_frequency_eV": 5.78, "highest_plasma_frequency_eV": 6.76, "resistivity_times_mean_free_path_along_best_axis_1e-16_ohm_m2": 9.84, "resistivity_times_mean_free_path_along_worst_axis_1e-16_ohm_m2": 11.3}, "ground_state": {"method": "r²SCAN", "program": "dft", "energy_above_hull_meV_per_atom": 58, "magnetic_order": "none"}, "notes_on_the_results": {"notes": ["The plasma frequency is 6.76 eV in the ab plane and 5.78 along c, with a root mean square of 6.45. On their own k-mesh, these sums have 0.44 states per eV and atom at the Fermi level.", "The resistivity times λ is 9.84 × 10⁻¹⁶ Ω m² in the ab plane and 11.3 along c, with a harmonic mean of 10.3."]}, "run_times": {"this_property": ["r²SCAN single point with band energies, 2 runs (8 atoms, 392 k-points): 22 s (bands at 58 k-points) and 32 s (bands at 144 k-points) on 4 vCPUs (Intel Xeon).", "r²SCAN single point with band energies, 5 runs (8 atoms, 392 k-points): from 10 s (bands at 396 k-points) to 22 s (bands at 320 k-points) on 16 vCPUs, summing to 72 s.", "BoltzTraP2, band interpolation and Boltzmann transport, 4 runs (8 atoms, 5 bands): from 10 s (144 irreducible k-points) to 13 s (1,030 irreducible k-points) on 4 vCPUs (AMD EPYC), summing to 45 s.", "Together these used 26 vCPU-minutes."]}}